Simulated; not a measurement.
{"formula": "KMnCl3", "space_group": "Pm-3m", "property": "band gap and magnetic moments under pressure", "method": {"name": "r²SCAN+U (U = 1.7 eV on Mn), from cells of slightly less and more volume with the shape and atoms relaxed, at 0 K", "program": "dft", "known_error": "In our tests of r²SCAN on nine mostly stiff crystals without moments, the gap's dE/d ln V was on average 1.0 eV from the measured one and its dE/dP 7 meV per GPa, though a soft crystal's error per GPa can be many times that, and those tests say nothing of a magnet's slopes."}, "notes": ["The remaining notes are on the crystal's structure and ground state.", "In our tests on five chlorides and bromides, the gap in r²SCAN with a U was up to 1.5 eV too narrow.", "r²SCAN+U can choose the wrong magnetic order, or give one to a crystal that really has none."], "caution": "Some of these results are doubtful; see the notes after them.", "values": {"gap_slope_with_pressure_meV_per_GPa": -14.2, "gap_slope_with_log_volume_eV": 0.51, "least_direct_gap_slope_with_log_volume_eV": 0.28, "log_moment_slope_with_log_volume": 0.12, "hydrostatic_bulk_modulus_GPa": 36.2}, "structure": {"cell": {"a": 5.025}, "sites": [["K", "1a", 0, 0, 0], ["Mn", "1b", 0.5, 0.5, 0.5], ["Cl", "3c", 0, 0.5, 0.5]], "relaxed_in": "r²SCAN+U (U = 1.7 eV on Mn)", "starting_structure": "a calculated one from the Materials Cloud three-dimensional crystals database, as copied in the data set Massive Atomic Diversity"}, "ground_state": {"method": "r²SCAN+U", "program": "dft", "energy_above_hull_meV_per_atom": 22, "band_gap_eV": 4.68, "magnetic_order": "antiferromagnetic"}, "notes_on_the_results": {"notes": ["With 2% less and more volume (steps of 0.02 in ln V), and the shape and atoms relaxed, in the same magnetic order, the pressure changes by +0.76 and −0.69 GPa, which is a bulk modulus of 36.2 GPa.", "The r²SCAN+U gap changes by −13 meV when squeezed and by +8 meV when stretched, so dE/d ln V is 0.51 eV and dE/dP is −14.2 meV per GPa. The two sides differ, so that slope is rough.", "The least direct gap changes by −7 meV when squeezed and by +4 meV when stretched, so its dE/d ln V is 0.28 eV and its dE/dP is −7.7 meV per GPa.", "The integral of the spin density's size, which is 0.96 μB per atom, changes by −0.25% when squeezed and by +0.24% when stretched, so d ln m/d ln V is 0.12.", "A slope of under 1 eV in the volume is within the method's error, so even its sign is unsure.", "The remaining notes are on the crystal's structure and ground state.", "The crystal lies 22 meV per atom above another structure of this formula, one from the Materials Project in space group Pnma."]}, "run_times": {"this_property": ["r²SCAN+U relaxation in a fixed cell, 3 runs (10 atoms, 6×6×6 k-mesh, spin-polarised, 1 step): 5 s each on 16 vCPUs, summing to 15 s.", "r²SCAN+U single point with band energies, 3 runs (10 atoms, 6×6×6 k-mesh, bands at 8 k-points, spin-polarised): 12 s each on 4 vCPUs (Intel Xeon), summing to 36 s.", "Together these used 6.4 vCPU-minutes."]}}